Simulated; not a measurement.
{"formula": "Sc2GaP", "space_group": "Cmcm", "property": "optical response and colour of a metal", "method": {"name": "r²SCAN", "program": "dft", "known_error": "In our tests on 21 metals, its reflectance near 633 nm missed the measured one by 4 percentage points in the median, but by 19 to 28 in copper, TiN and AuAl₂, and in an earlier test by 38 in VN."}, "notes": ["The spectrum is that of independent particles, without local fields or spin–orbit coupling. The free electrons' damping isn't calculated, but taken as 0.1 eV. The transitions between bands are smeared by 0.1 eV, and their lifetimes, which would smooth peaks and dips, are left out.", "A reflectance is a flat surface's at normal incidence, and the colour is that of its mirror reflection in daylight. They and ε are means over polarisations. The film is free-standing and has that mean ε, and the sunlight is AM1.5G. The sphere is far smaller than the wavelength, and a value for a range is a mean over photon energy.", "The lowest plasmon is taken as the first energy at which ε₁ rises through zero with an ε₂ under 2, or under 5 if that zero is sharp. The strongest peak of energy loss can lie far higher. Over 8 eV ε₁ often grazes zero, so the plasmon can be many eV wide, and another zero could have counted. Its energy hasn't been tested against measurement."], "structure": {"cell": {"a": 3.861, "b": 21.032, "c": 3.836}, "sites": [["Sc", "4c", 0, 0.0676, 0.25], ["Sc", "4c", 0, 0.3125, 0.25], ["Ga", "4c", 0, 0.4612, 0.25], ["P", "4c", 0, 0.1885, 0.25]], "relaxed_in": "r²SCAN", "starting_structure": "a calculated one from the Alexandria database"}, "values": {"unscreened_plasma_energy_of_free_electrons_eV": 3.1, "least_unscreened_plasma_energy_over_polarisations_eV": 1.51, "polarisation_of_plasmon_and_onset": "along a", "lowest_plasmon_eV": 16.17, "interband_onset_eV": null, "reflectance_percent": {"450 nm": 47, "550 nm": 45, "633 nm": 47, "650 nm": 46}, "permittivity_at_633_nm": {"ε1": 7.5, "ε2": 19}, "interband_ε2": {"0.5 eV": 13, "0.75 eV": 6.9, "1 eV": 9.8, "1.25 eV": 12, "1.5 eV": 12, "2 eV": 19, "3 eV": 8.9, "5 eV": 9.6}, "colour_CIELAB": {"L*": 74, "a*": 0, "b*": 0, "C*": 0}, "sunlight_absorbed_by_an_opaque_piece_percent": 54, "daylight_through_a_10_nm_film_percent": 27, "width_of_hyperbolic_range_eV": 0.43, "absorption_of_a_small_sphere_in_water_um2_per_um3": {"400 to 700 nm": 16, "700 to 1350 nm": 6.5}, "mean_interband_ε2_from_800_to_2500_nm": 10}, "ground_state": {"method": "r²SCAN", "program": "dft", "energy_above_hull_meV_per_atom": 8, "magnetic_order": "none"}, "notes_on_the_results": {"notes": ["The free electrons' plasma energy is 3.10 eV (3.9 along a, 1.5 along b and 3.4 along c). The plasmon is given for light polarised along a, where the crystal conducts best. That polarisation's ε₁ first rises through zero at 1.25 eV, but with an ε₂ of 6.6 that is too damped to count as a plasmon. The lowest zero that is sharp, or has little loss, is the plasmon at 16.17 eV.", "Up to 8 eV, the mean ε₂ of the transitions between bands has a local peak of 19 at 1.9 eV. For light polarised along a, the ε₂ of the transitions between bands is already over 1 at 0.3 eV, the lowest energy that is looked at, so no onset is given. A clear window, in which it stays under 1 just above the plasmon, is looked for only where the plasmon lies under 5 eV.", "At 633 nm, by axis, ε is 7.8 + 11i along a, 8.8 + 32i along b and 6.1 + 15i along c. Depending on the polarisation, it reflects 38% along a, 58% along b and 44% along c, a contrast of 19 points by the unrounded values.", "Between 0.5 and 5 eV, a small sphere of it in water absorbs with its most prominent peak at 1.25 eV, where its cross-section for each volume is 8.2 μm² per μm³ and ε is −0.10 + 6.7i for the polarisation that absorbs most. By 5 eV that cross-section has risen further, to 49. The sphere's plasmon needs ε₁ near −3.5 and a small ε₂.", "From 0.50 eV to 0.93 eV the crystal is hyperbolic: ε₁ is negative for one polarisation and positive for another, and in both larger in size than ε₂. The loss matters least at 0.62 eV, where ε is −36 + 18i along a, 15 + 7.2i along b and −18 + 16i along c. Its lower end is set by the positive ε₁, and just beyond it ε is 10 + 11i along b. Its upper end is set by the negative ε₁, and just beyond it ε is −8.0 + 8.4i along a."]}, "run_times": {"this_property": ["r²SCAN single point with independent-particle optics (8 atoms, 384 k-points, 96-point k-mesh for the optics, 108 bands, k·p interpolation between the k-points): 76 s on 4 vCPUs (AMD EPYC)."]}}